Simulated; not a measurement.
{"formula": "Pd7AgSb2", "space_group": "I4/mmm", "property": "optical response and colour of a metal", "method": {"name": "r²SCAN", "program": "dft", "known_error": "In our tests on 21 metals, its reflectance near 633 nm missed the measured one by 4 percentage points in the median, but by 19 to 28 in copper, TiN and AuAl₂, and in an earlier test by 38 in VN."}, "notes": ["The spectrum is that of independent particles, without local fields or spin–orbit coupling. The free electrons' damping isn't calculated, but taken as 0.1 eV. The transitions between bands are smeared by 0.1 eV, and their lifetimes, which would smooth peaks and dips, are left out.", "A reflectance is a flat surface's at normal incidence, and the colour is that of its mirror reflection in daylight. They and ε are means over polarisations. The film is free-standing and has that mean ε, and the sunlight is AM1.5G. The sphere is far smaller than the wavelength, and a value for a range is a mean over photon energy.", "The lowest plasmon is taken as the first energy at which ε₁ rises through zero with an ε₂ under 2, or under 5 if that zero is sharp."], "structure": {"cell": {"a": 4.02, "c": 21.909}, "sites": [["Pd", "2a", 0, 0, 0], ["Pd", "4d", 0, 0.5, 0.25], ["Pd", "8g", 0, 0.5, 0.0907], ["Ag", "2b", 0, 0, 0.5], ["Sb", "4e", 0, 0, 0.1678]], "relaxed_in": "r²SCAN", "starting_structure": "a calculated one from the Alexandria database"}, "values": {"unscreened_plasma_energy_of_free_electrons_eV": 5.02, "least_unscreened_plasma_energy_over_polarisations_eV": 4.59, "polarisation_of_plasmon_and_onset": "along c", "lowest_plasmon_eV": null, "interband_onset_eV": null, "reflectance_percent": {"450 nm": 52, "550 nm": 56, "633 nm": 60, "650 nm": 60}, "permittivity_at_633_nm": {"ε1": -6.4, "ε2": 16}, "interband_ε2": {"0.5 eV": 70, "0.75 eV": 36, "1 eV": 29, "1.25 eV": 25, "1.5 eV": 17, "2 eV": 15, "3 eV": 11, "5 eV": 5.1}, "plasmonic_quality_−ε1/ε2_at_633_nm": 0.4, "colour_CIELAB": {"L*": 80, "a*": 1, "b*": 4, "C*": 4}, "sunlight_absorbed_by_an_opaque_piece_percent": 35, "daylight_through_a_10_nm_film_percent": 29, "width_of_hyperbolic_range_eV": 0.0, "absorption_of_a_small_sphere_in_water_um2_per_um3": {"400 to 700 nm": 20, "700 to 1350 nm": 5.3}, "mean_interband_ε2_from_800_to_2500_nm": 32}, "ground_state": {"method": "r²SCAN", "program": "dft", "energy_above_hull_meV_per_atom": 76, "magnetic_order": "none"}, "notes_on_the_results": {"notes": ["The free electrons' plasma energy is 5.02 eV (4.6 across c and 5.8 along c). The plasmon is given for light polarised along c, where the crystal conducts best. That polarisation's ε₁ first rises through zero at 8.24 eV, but with an ε₂ of 2.5 that is too damped to count as a plasmon. With such a loss a zero counts only if its width is under a fifth of its energy, and this one's width is 4.91 eV. That polarisation has no plasmon up to 24 eV.", "For light polarised along c, the ε₂ of the transitions between bands is already over 1 at 0.3 eV, the lowest energy that is looked at, so no onset is given.", "At 633 nm, by axis, ε is −4.3 + 16i across c and −11 + 15i along c. Depending on the polarisation, it reflects 56% across c and 67% along c, a contrast of 10 points by the unrounded values.", "The absorption of a small sphere of it in water has no strong, clear peak between 0.5 and 5 eV, but rises to 82 μm² per μm³ by 5 eV. The sphere's plasmon needs ε₁ near −3.5 and a small ε₂.", "From 7.10 eV to 8 eV, the highest that is looked at, ε₁ is negative for one polarisation and positive for another, and that is the widest of several such stretches. But to count as hyperbolic it has to be larger in size than ε₂ in both, and no such range is 0.05 eV wide. Within that stretch it comes nearest at 7.88 eV, where ε is 0.40 + 2.7i across c and −0.30 + 2.9i along c."]}, "run_times": {"this_property": ["r²SCAN single point with independent-particle optics (10 atoms, 324 k-points, 162-point k-mesh for the optics, 177 bands, k·p interpolation between the k-points): 3.6 min on 4 vCPUs (Intel Xeon)."]}}